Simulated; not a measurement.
{"molecule": "OsO2F", "what": "How fluorodioxoosmium ionises, takes up an electron and breaks into ions, in the gas", "formula": "FO2Os", "about": "Each species is calculated as one molecule in vacuum, in its lowest form found. Molecules are chosen to fill series, and some have never been made.", "series": ["The ions of MO2F, in the gas", "The ions of OsOₙF, in the gas", "The ions of OsO2Fₙ, in the gas", "Ions by the loss of O from MO2F, in the gas", "Ions by the loss of O from OsOₙF, in the gas", "Ions by the loss of O from OsO2Fₙ, in the gas", "Ions by the loss of F from MO2F, in the gas", "Ions by the loss of F from OsOₙF, in the gas"], "method": {"program": "PySCF 2.15.1, with density fitting. Our own code converges most of its orbitals, by direct minimisation, moves the atoms, and does some of its sums in a faster order.", "structures": "Relaxed in ωB97X-D3(BJ) and def2-TZVP (def2-SVP on C and H past 12 atoms), with core potentials beyond Kr, and with diffuse s and p functions for an anion. Differences of its forces gave the harmonic vibrations. Hirshfeld's charges and spins rest on spherical, spin-restricted Hartree–Fock atoms in their ground configurations, with fractional fillings.", "search": "A neutral's shapes, conformers and spins were searched with the learned potential OrbMol-v2, and then with DFT. Each ion was relaxed in its likely spins, first in def2-SVP, from the neutral's structure, from forms that the potential proposed and, with up to 8 atoms, from stretched and bent ones. It's the lowest form that any start reached, even if its bonds changed. Other isomers weren't searched for, and may lie lower.", "energies": "Differences of single points on those structures, with all electrons and scalar relativity (X2C), in x2c-TZVPPall with diffuse s, p and d functions (on H, x2c-TZVPall with a diffuse s). Each electronic state is the lowest found in ωB97X-D3(BJ), and the other methods start from it. Open shells are unrestricted, and so is a singlet where that was found to lower it. The main method is ωB97M-V, whose VV10 term is added after convergence, and B2GP-PLYP is a double hybrid. Each species has the spin that is lowest in ωB97M-V, unless all three other functionals put another lower. PBE0, and r²SCAN more so, tend to spread a hole or an extra electron too widely, which makes such ions too stable. An anion counts only if it holds its electron, in ωB97M-V and at its own structure, since the energy of one that doesn't depends on the basis.", "CCSD(T)": "On BHandHLYP's determinant of the same state, in x2c-QZVPPall with diffuse s to f functions (on H, x2c-TZVPPall with diffuse s and p). The empty orbitals are cut to the natural ones with fillings over about 10⁻⁴, and MP2 adds the rest. The valence is correlated, with the outer core of groups 1 to 12 and the filled d shell of groups 13 and 14. It isn't extrapolated to a complete basis.", "shared_terms": "Every method's value includes the same spin–orbit shift, from two-component X2C with Boettger's screening, in a split-valence basis, with 30% exact and 70% non-collinear Slater exchange, whose spin part is scaled where a transition metal's spin would otherwise change. In tests that scaling itself lowered a state by up to 0.14 eV (2% of an ionisation energy), and which states had it isn't recorded. The shift can also miss much of a degenerate level's lowering, which matters most in small radicals of heavy metals. Adiabatic values and thresholds are for 0 K, with the same unscaled zero-point energies. Vertical ones have none. An affinity is positive where the anion lies below the neutral.", "neutrals_whose_search_was_refined_in_PBE0-D3(BJ)_in_dft": ["OsO2"]}, "checks_against_measurements": ["On 24 measured vertical ionisation energies of transition metals' compounds (d⁰ and d¹⁰ halides and oxides, metallocenes and two carbonyls), ωB97M-V is off by a mean of 0.22 eV (2.3%), which passes the limit of 5% that was set beforehand, as do its trends. It had no case like this one, so this counts as unchecked.", "On 23 measured adiabatic ionisation energies of transition metals' compounds (small oxides, carbonyls, Cp compounds and three monofluorides), ωB97M-V is off by a mean of 0.22 eV (2.9%), which passes the limit of 5% that was set beforehand, as do its trends. It had no case like this one, so this counts as unchecked.", "On 36 measured adiabatic electron affinities of transition metals' compounds (mostly oxides and carbonyls, with only two halides), ωB97M-V is off by a mean of 0.20 eV (9.8%), which passes the limit of 12% that was set beforehand, as do its trends. It had no case like this one, so this counts as unchecked.", "On 14 measured vertical detachment energies (two thirds of them of metal halides' closed-shell anions), ωB97M-V is off by a mean of 0.13 eV (2.7%), but that is too few to judge. It gave no value for 1 more. Its mean signed error is -2.0%, and its largest is 0.22 eV. Its differences between related molecules are 17% off, and 5 of the 5 that are clearly not zero have the right sign. The other methods' mean errors are PBE0-D3(BJ) 11.1% on 14, r²SCAN-D4 15.0% on 14, B2GP-PLYP-D3(BJ) 5.4% on 14, CCSD(T) 1.2% on 14.", "On 16 measured thresholds of dissociative ionisation (of halomethanes, three hydrides and three carbonyls), ωB97M-V is off by a mean of 0.25 eV (2.1%), which passes the limit of 3% that was set beforehand, as do its trends. It had no case like this one, so this counts as unchecked.", "Vertical affinities and the other thresholds have no check of their own."], "check_of_the_search": "120 of these molecules, of up to 25 atoms, were drawn at random and calculated again from other starts, with twice the search. Of 63 main-group ones, 59 kept their ionisation energies and adiabatic affinity within 0.05 eV (about 0.5% of an ionisation energy), and in 1 a value changed by over 0.2 eV or only one search found the ion. Of 57 with a transition metal, 54 kept their ionisation energies and adiabatic affinity within 0.05 eV (about 0.5% of an ionisation energy), and in none a value changed by over 0.2 eV or only one search found the ion.", "check_in_a_second_code": "Psi4 1.11 repeated ωB97M-V's single points for 56 small molecules drawn at random, from its own first guess and with no search for the electronic state. Of 99 adiabatic ionisation energies and affinities, 88 agree within 0.02 eV (about 0.2% of an ionisation energy, or 1% of an affinity), and 9 differ by over 0.1 eV. In 8 of those Psi4's total energies are the higher, as they would be if it stopped in a higher state. The median difference is 0.3 meV. ", "doubts": ["Some of these results are doubtful; see the notes after them."], "ionisation": {"vertical_ionisation_energy": {"eV": {"ωB97M-V": 10.6, "PBE0-D3(BJ)": 10.54, "r²SCAN-D4": 10.3, "B2GP-PLYP-D3(BJ)": 10.29, "CCSD(T)": 10.32}, "agreement": "They agree on its sign, and span 0.31 eV (3% of ωB97M-V's).", "of_which_eV": {"spin–orbit": -0.14}}, "adiabatic_ionisation_energy": {"eV": {"ωB97M-V": 10.31, "PBE0-D3(BJ)": 10.28, "r²SCAN-D4": 10.15, "B2GP-PLYP-D3(BJ)": 10.02, "CCSD(T)": 10.11}, "agreement": "They agree on its sign, and span 0.29 eV (3% of ωB97M-V's).", "of_which_eV": {"zero-point": 0.01, "spin–orbit": -0.07}}, "the_ion's_relaxation_from_the_neutral's_structure_in_ωB97M-V_eV": -0.37, "the_orbital_that_is_emptied_in_ωB97M-V": {"percent_on": {"Os 5d": 61, "O 2p": 26, "F 2p": 10}, "rms_radius_Å": 1.4, "note": "One of the two states is a broken-symmetry singlet, which can make this orbital too local.", "without_that_electron_it_is_a": "singlet"}}, "attachment": {"vertical_electron_affinity": {"eV": {"ωB97M-V": 2.38, "PBE0-D3(BJ)": 2.26, "r²SCAN-D4": 2.04, "B2GP-PLYP-D3(BJ)": 2.14, "CCSD(T)": 2.27}, "agreement": "They agree on its sign, and span 0.34 eV (14% of ωB97M-V's).", "of_which_eV": {"spin–orbit": 0.0}}, "adiabatic_electron_affinity": {"eV": {"ωB97M-V": 2.64, "PBE0-D3(BJ)": 2.48, "r²SCAN-D4": 2.29, "B2GP-PLYP-D3(BJ)": 2.45, "CCSD(T)": 2.6}, "agreement": "They agree on its sign, and span 0.35 eV (13% of ωB97M-V's).", "of_which_eV": {"zero-point": 0.02, "spin–orbit": -0.03}}, "anion's_vertical_detachment_energy": {"eV": {"ωB97M-V": 2.97, "PBE0-D3(BJ)": 2.82, "r²SCAN-D4": 2.57, "B2GP-PLYP-D3(BJ)": 2.66, "CCSD(T)": 2.81}, "agreement": "They agree on its sign, and span 0.40 eV (13% of ωB97M-V's).", "of_which_eV": {"spin–orbit": -0.05}}, "the_ion's_relaxation_from_the_neutral's_structure_in_ωB97M-V_eV": -0.27, "the_extra_electron's_orbital_in_the_relaxed_anion_in_ωB97M-V": {"percent_on": {"Os 5d": 76, "O 2p": 15, "F 2p": 8}, "rms_radius_Å": 1.3, "without_that_electron_it_is_a": "doublet"}}, "breaking": {"a_threshold_is": "The least energy that an electron has to bring, for two parts at rest in their lowest forms. An ion can appear later than that, since no barrier or rate of breaking is calculated, and attachment happens only at the molecule's resonances, which aren't calculated either. A negative threshold means that the step gives out energy. To break a bond into neutrals or an ion pair, an electron usually has to excite the molecule first, which can take several eV more than the energy given. Only the breaks that are listed were calculated, and another, such as one within a ligand or the loss of H2 or HX, may need less.", "breaks": [{"parts": [{"species": "OsOF", "name": "fluorooxoosmium", "spins": {"OsOF": "doublet", "OsOF⁺": "singlet", "OsOF⁻": "singlet"}, "in_ωB97M-V_eV": {"adiabatic ionisation energy": 9.62, "adiabatic electron affinity": 2.61}}, {"species": "O", "name": "oxygen atom", "spins": {"O": "triplet", "O⁺": "quartet", "O⁻": "doublet"}, "in_ωB97M-V_eV": {"adiabatic ionisation energy": 13.79, "adiabatic electron affinity": 1.47}}], "thresholds": [{"bond dissociation energy at 0 K": "OsO2F → OsOF + O", "eV": {"ωB97M-V": 5.78, "PBE0-D3(BJ)": 6.06, "r²SCAN-D4": 6.79, "B2GP-PLYP-D3(BJ)": 6.27, "CCSD(T)": 6.08}, "agreement": "They agree on its sign, and span 1.01 eV (17% of ωB97M-V's).", "of_which_eV": {"zero-point": -0.09, "spin–orbit": 0.1}}, {"dissociative ionisation": "e⁻ + OsO2F → OsOF⁺ + O + 2 e⁻", "eV": {"ωB97M-V": 15.4, "PBE0-D3(BJ)": 15.59, "r²SCAN-D4": 16.09, "B2GP-PLYP-D3(BJ)": 15.77, "CCSD(T)": 15.63}, "agreement": "They agree on its sign, and span 0.69 eV (4% of ωB97M-V's).", "of_which_eV": {"zero-point": -0.09, "spin–orbit": -0.04}, "dissociation_energy_of_OsO2F⁺_into_these_in_ωB97M-V_eV": 5.09}, {"dissociative ionisation": "e⁻ + OsO2F → OsOF + O⁺ + 2 e⁻", "eV": {"ωB97M-V": 19.57, "PBE0-D3(BJ)": 19.89, "r²SCAN-D4": 20.48, "B2GP-PLYP-D3(BJ)": 19.92, "CCSD(T)": 19.58}, "agreement": "They agree on its sign, and span 0.91 eV (5% of ωB97M-V's).", "of_which_eV": {"zero-point": -0.09, "spin–orbit": 0.1}, "dissociation_energy_of_OsO2F⁺_into_these_in_ωB97M-V_eV": 9.26}, {"dissociative attachment": "e⁻ + OsO2F → OsOF⁻ + O", "eV": {"ωB97M-V": 3.17, "PBE0-D3(BJ)": 3.39, "r²SCAN-D4": 3.99, "B2GP-PLYP-D3(BJ)": 3.52, "CCSD(T)": 3.19}, "agreement": "They agree on its sign, and span 0.82 eV (26% of ωB97M-V's).", "of_which_eV": {"zero-point": -0.1, "spin–orbit": 0.03}, "dissociation_energy_of_OsO2F⁻_into_these_in_ωB97M-V_eV": 5.81}, {"dissociative attachment": "e⁻ + OsO2F → OsOF + O⁻", "eV": {"ωB97M-V": 4.31, "PBE0-D3(BJ)": 4.69, "r²SCAN-D4": 5.3, "B2GP-PLYP-D3(BJ)": 4.9, "CCSD(T)": 4.69}, "agreement": "They agree on its sign, and span 0.99 eV (23% of ωB97M-V's).", "of_which_eV": {"zero-point": -0.09, "spin–orbit": 0.1}, "dissociation_energy_of_OsO2F⁻_into_these_in_ωB97M-V_eV": 6.95}, {"ion pair": "e⁻ + OsO2F → OsOF⁺ + O⁻ + e⁻", "eV": {"ωB97M-V": 13.93, "PBE0-D3(BJ)": 14.22, "r²SCAN-D4": 14.6, "B2GP-PLYP-D3(BJ)": 14.4, "CCSD(T)": 14.24}, "agreement": "They agree on its sign, and span 0.67 eV (5% of ωB97M-V's).", "of_which_eV": {"zero-point": -0.09, "spin–orbit": -0.04}}]}, {"parts": [{"species": "OsO2", "name": "osmium dioxide", "spins": {"OsO2": "triplet", "OsO2⁺": "doublet", "OsO2⁻": "doublet"}, "in_ωB97M-V_eV": {"adiabatic ionisation energy": 9.99, "adiabatic electron affinity": 2.98}}, {"species": "F", "name": "fluorine atom", "spins": {"F": "doublet", "F⁺": "triplet", "F⁻": "singlet"}, "in_ωB97M-V_eV": {"adiabatic ionisation energy": 17.43, "adiabatic electron affinity": 3.34}}], "thresholds": [{"bond dissociation energy at 0 K": "OsO2F → OsO2 + F", "eV": {"ωB97M-V": 5.02, "PBE0-D3(BJ)": 4.95, "r²SCAN-D4": 5.16, "B2GP-PLYP-D3(BJ)": 5.04, "CCSD(T)": 4.97}, "agreement": "They agree on its sign, and span 0.21 eV (4% of ωB97M-V's).", "of_which_eV": {"zero-point": -0.07, "spin–orbit": -0.08}}, {"dissociative ionisation": "e⁻ + OsO2F → OsO2⁺ + F + 2 e⁻", "eV": {"ωB97M-V": 15.01, "PBE0-D3(BJ)": 14.9, "r²SCAN-D4": 15.01, "B2GP-PLYP-D3(BJ)": 14.82, "CCSD(T)": 14.82}, "agreement": "They agree on its sign, and span 0.19 eV (1% of ωB97M-V's).", "of_which_eV": {"zero-point": -0.07, "spin–orbit": -0.25}, "dissociation_energy_of_OsO2F⁺_into_these_in_ωB97M-V_eV": 4.7}, {"dissociative ionisation": "e⁻ + OsO2F → OsO2 + F⁺ + 2 e⁻", "eV": {"ωB97M-V": 22.44, "PBE0-D3(BJ)": 22.38, "r²SCAN-D4": 22.69, "B2GP-PLYP-D3(BJ)": 22.41, "CCSD(T)": 22.29}, "agreement": "They agree on its sign, and span 0.40 eV (2% of ωB97M-V's).", "of_which_eV": {"zero-point": -0.07, "spin–orbit": -0.08}, "dissociation_energy_of_OsO2F⁺_into_these_in_ωB97M-V_eV": 12.13}, {"dissociative attachment": "e⁻ + OsO2F → OsO2⁻ + F", "eV": {"ωB97M-V": 2.04, "PBE0-D3(BJ)": 2.15, "r²SCAN-D4": 2.48, "B2GP-PLYP-D3(BJ)": 2.22, "CCSD(T)": 2.06}, "agreement": "They agree on its sign, and span 0.44 eV (22% of ωB97M-V's).", "of_which_eV": {"zero-point": -0.09, "spin–orbit": -0.21}, "dissociation_energy_of_OsO2F⁻_into_these_in_ωB97M-V_eV": 4.68}, {"dissociative attachment": "e⁻ + OsO2F → OsO2 + F⁻", "eV": {"ωB97M-V": 1.68, "PBE0-D3(BJ)": 1.73, "r²SCAN-D4": 1.88, "B2GP-PLYP-D3(BJ)": 1.69, "CCSD(T)": 1.63}, "agreement": "They agree on its sign, and span 0.25 eV (15% of ωB97M-V's).", "of_which_eV": {"zero-point": -0.07, "spin–orbit": -0.08}, "dissociation_energy_of_OsO2F⁻_into_these_in_ωB97M-V_eV": 4.32}, {"ion pair": "e⁻ + OsO2F → OsO2⁺ + F⁻ + e⁻", "eV": {"ωB97M-V": 11.67, "PBE0-D3(BJ)": 11.68, "r²SCAN-D4": 11.72, "B2GP-PLYP-D3(BJ)": 11.47, "CCSD(T)": 11.48}, "agreement": "They agree on its sign, and span 0.25 eV (2% of ωB97M-V's).", "of_which_eV": {"zero-point": -0.07, "spin–orbit": -0.25}}]}], "notes": ["In ωB97M-V the lowest dissociative ionisation here is e⁻ + OsO2F → OsO2⁺ + F + 2 e⁻, at 15.01 eV. It's the lowest in the other methods too.", "In ωB97M-V the lowest dissociative attachment here is e⁻ + OsO2F → OsO2 + F⁻, at 1.68 eV. It's the lowest in the other methods too."]}, "structures": [{"species": "OsO2F", "spin": "doublet", "⟨S²⟩_in_ωB97M-V": 0.75, "spins_relaxed": ["doublet", "quartet"], "starts_relaxed": {"by the learned potential": 22, "by DFT": 10}, "in_ωB97X-D3(BJ)": {"parts": [{"part": "Os", "count": 1, "Hirshfeld_charge_e": 0.65, "Hirshfeld_spin": 0.7}, {"part": "O", "count": 2, "distances_Å": {"Os–O": 1.668}, "Hirshfeld_charge_e": -0.23, "Hirshfeld_spin": 0.1}, {"part": "F", "count": 1, "distances_Å": {"Os–F": 1.853}, "Hirshfeld_charge_e": -0.19, "Hirshfeld_spin": 0.1}], "angles_degrees": {"F–Os–O": [119], "O–Os–O": [123]}, "zero_point_energy_eV": 0.217, "harmonic_wavenumbers_cm⁻¹": "180 194 312 701 1004 1115", "atoms_Å": "Os 0.000 0.000 0.000; O 0.301 0.993 -1.306; O 1.141 -0.319 1.174; F -1.673 -0.782 0.154"}}, {"species": "OsO2F⁺", "spin": "singlet", "spins_relaxed": ["singlet", "triplet"], "starts_relaxed": {"by the learned potential": 24, "by DFT": 15}, "in_ωB97X-D3(BJ)": {"parts": [{"part": "Os", "count": 1, "Hirshfeld_charge_e": 1.07}, {"part": "O", "count": 2, "distances_Å": {"Os–O": 1.641}, "Hirshfeld_charge_e": -0.01}, {"part": "F", "count": 1, "distances_Å": {"Os–F": 1.784}, "Hirshfeld_charge_e": -0.04}], "angles_degrees": {"F–Os–O": [125], "O–Os–O": [111]}, "zero_point_energy_eV": 0.232, "harmonic_wavenumbers_cm⁻¹": "106 213 363 807 1083 1172", "atoms_Å": "Os 0.000 0.000 0.000; O 0.511 0.930 -1.252; O 1.190 -0.179 1.115; F -1.628 -0.718 0.128"}}, {"species": "OsO2F⁻", "spin": "singlet", "spins_relaxed": ["singlet", "triplet"], "electronic_energies_of_other_low_spins_over_this_one_eV": {"triplet": {"ωB97M-V": 0.43, "PBE0-D3(BJ)": 0.31, "r²SCAN-D4": 0.22, "B2GP-PLYP-D3(BJ)": 0.45}}, "starts_relaxed": {"by the learned potential": 44, "by DFT": 16}, "in_ωB97X-D3(BJ)": {"parts": [{"part": "Os", "count": 1, "Hirshfeld_charge_e": 0.17}, {"part": "O", "count": 2, "distances_Å": {"Os–O": 1.701}, "Hirshfeld_charge_e": -0.41}, {"part": "F", "count": 1, "distances_Å": {"Os–F": 1.944}, "Hirshfeld_charge_e": -0.34}], "angles_degrees": {"F–Os–O": [113], "O–Os–O": [134]}, "zero_point_energy_eV": 0.201, "harmonic_wavenumbers_cm⁻¹": "176 232 277 580 936 1040", "atoms_Å": "Os 0.000 0.000 0.000; O 0.065 1.032 -1.351; O 1.073 -0.357 1.271; F -1.668 -0.991 0.116"}}], "notes_on_the_results": {"doubts": ["ωB97M-V is 0.38 eV from CCSD(T) for e⁻ + OsO2F → OsOF + O⁻, so the main value is unsure.", "CCSD(T) is unsure, since its triples move it by 0.70 eV for e⁻ + OsO2F → OsOF + O⁺ + 2 e⁻ (and over 0.6 eV for 2 more thresholds).", "The methods disagree on the spin of OsOF⁺: the triplet is lower in PBE0-D3(BJ) and r²SCAN-D4, by up to 0.13 eV. The relaxed OsOF⁺ is taken as the singlet in every method.", "In ωB97M-V, OsOF⁺ is a mixture of spins (⟨S²⟩ is 0.50, against 0.00 for a pure singlet), and no energy is corrected for that.", "In ωB97M-V, OsO2⁺ is a mixture of spins (⟨S²⟩ is 0.90, against 0.75 for a pure doublet), and no energy is corrected for that.", "In ωB97M-V, OsO2F⁺ at the neutral's structure is a mixture of spins (⟨S²⟩ is 0.19, against 0.00 for a pure singlet), and no energy is corrected for that."]}, "run_times": ["search over shapes, conformers and spins, with the learned potential OrbMol-v2, 2 runs (3 to 4 atoms): 15 s each on 4 vCPUs (AMD EPYC).", "ωB97X-D3(BJ) relaxations of a neutral species, with its vibrations, and its single points in four functionals and with spin–orbit coupling, and its ions at that structure, its Hartree–Fock orbitals and its dipole in small fields, in PySCF, 5 runs (1 to 4 atoms): 14 to 887 s each on 4 vCPUs (AMD EPYC).", "CCSD(T) in a quadruple-zeta basis, in PySCF, 6 runs (4 atoms): 78 to 566 s each on 16 vCPUs (AMD EPYC).", "search over the ions' shapes, conformers and spins, with the learned potential OrbMol-v2, 3 runs (3 to 4 atoms): 15 to 28 s each on 4 vCPUs (AMD EPYC).", "ωB97X-D3(BJ) relaxations of a cation, with its vibrations, and its single points in four functionals and with spin–orbit coupling, in PySCF, 5 runs (1 to 4 atoms): 7 to 862 s each on 4 vCPUs (AMD EPYC).", "ωB97X-D3(BJ) relaxations of an anion, with its vibrations, and its single points in four functionals and with spin–orbit coupling, in PySCF, 5 runs (1 to 4 atoms): 10 to 769 s each on 4 vCPUs (AMD EPYC, Intel Xeon).", "CCSD(T) in a quadruple-zeta basis, in PySCF, 12 runs (3 atoms): 100 to 396 s each on 8 vCPUs (AMD EPYC).", "CCSD(T) in a quadruple-zeta basis, in PySCF, 6 runs (1 atoms): 5 to 10 s each on 4 vCPUs (AMD EPYC).", "a repeat of two charges' ωB97M-V single points, for the orbital between them, in PySCF, 2 runs (4 atoms): 53 to 73 s each on 4 vCPUs (AMD EPYC)."]}